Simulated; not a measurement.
{"molecule": "Ga(tBu)2", "what": "The cross section and rate for the ionisation of bis(tert-butyl)gallium by electrons, with its polarisability, in the gas", "formula": "C8H18Ga", "ligands": {"tBu": "tert-butyl"}, "about": "Each species is calculated as one molecule in vacuum, in its lowest form found. Molecules are chosen to fill series, and some have never been made.", "series": ["The ions of M(tBu)2, in the gas", "The ions of GaX2, in the gas", "The ions of GaMe₂₋ₙ(tBu)ₙ, in the gas", "The ions of Ga(tBu)ₙ, in the gas"], "method": {"structure": "The lowest form found of the neutral, a doublet, from starts that the learned potential OrbMol-v2 proposed. It was relaxed in ωB97X-D3(BJ), in PySCF.", "cross_section": "The binary-encounter-Bethe (BEB) model of Kim and Rudd (Phys. Rev. A 50, 3954), a formula with no fitted constant, on the binding and kinetic energies of Hartree–Fock orbitals from PySCF 2.15.1. Those are in def2-TZVP. The level with the largest share (99%) of the orbital that ωB97X-D3(BJ)'s ion lacks is moved to ωB97M-V's vertical ionisation energy, as is any that lies above that, and the others keep Hartree–Fock's energies, which are often too deep. The rates depend strongly on those levels, so they're rougher than the peak. It's the total over all the ions that a collision gives, but leaves out excitation followed by autoionisation. Orbitals of like energies are listed together. Atoms beyond Ne have that basis uncontracted, and SBKJC core potentials, after Huo and Kim (Chem. Phys. Lett. 319, 576). Ionisation from those cores is left out.", "on_G₀W₀'s_levels": "The same sum, on ωB97X-D3(BJ)'s orbitals in that basis, with their binding energies from PySCF's G₀W₀ (density-fitted, by analytic continuation), and with no level moved. Each estimates a band of the photoelectron spectrum, without spin–orbit coupling, though beyond about 20 eV a real band often breaks up into satellites. Levels that DFT puts deeper than 40 eV only keep DFT's energies, and are marked so. A level's make-up is Löwdin's, in the free atoms' orbitals. Each spin has levels of its own, which only roughly stand for the ion's multiplets.", "dipole_and_polarisability": "ωB97M-V without its VV10 term, in PySCF, with all electrons in x2c-TZVPPall and diffuse functions. The polarisability is the electronic part alone, from the dipole in small static fields."}, "checks_against_measurements": ["On 13 measured peak cross sections of main-group molecules (etchants, CO2 and halides of Si, Ga, Ge and Sn), BEB on Hartree–Fock's levels is off by a mean of 1.54 Å² (20.6%), and it misses the limits that were set beforehand (20% in values, 50% in their differences, and 85% of those with the right sign). Its mean signed error is -9.8%, and its largest is 3.71 Å². Its differences between related molecules are 38% off, and 10 of the 11 that are clearly not zero have the right sign. On those 13, BEB on G₀W₀'s levels is off by 22.7%, and misses the limits too. On 7 more (alcohols, oxides of nitrogen and C2H2), which are too few to judge, the two are off by 12.5% and 20.6%, or 16.1% and 19.5% with a rough value for SiMe4.", "The rates, and the cross sections away from the peak, aren't checked.", "On 240 measured photoelectron bands up to 20 eV, of 50 small closed-shell molecules with no metal (matched in order), G₀W₀ is off by a mean of 0.24 eV (1.6%) and at most 1.0 eV, which passes the limit of 3% that was set beforehand. On 58 measured first bands of closed shells, many with heavy atoms, G₀W₀ is off by a mean of 0.15 eV (1.3%) and at most 0.5 eV, which passes the limit of 3% that was set beforehand. Radicals' aren't checked.", "On 16 measured polarisabilities (of hydrides, halides, three metallocenes and OsO4), ωB97M-V is off by a mean of 0.31 Å³ (3.6%), which passes the limit of 6% that was set beforehand, as do its trends. It had no case like this one, so this counts as unchecked."], "vertical_ionisation_energy_eV": {"ωB97M-V": 6.42, "PBE0-D3(BJ)": 6.35, "r²SCAN-D4": 6.39, "B2GP-PLYP-D3(BJ)": 6.33}, "Hartree–Fock_orbitals_[binding_eV,kinetic_eV,electrons]": [[7.2, 25.1, 1, "moved to the ionisation energy"], [8.4, 35.2, 1], [9.3, 36.3, 1], [11.6, 28.7, 1], [12.5, 33.9, 5], [12.7, 32.9, 4], [13.9, 28.2, 4], [14.4, 27.0, 7], [14.6, 26.3, 1], [16.0, 26.1, 6], [16.3, 24.7, 3], [16.6, 24.1, 1], [17.3, 22.4, 2], [19.9, 36.0, 3], [20.3, 34.7, 1], [25.1, 34.9, 8], [29.1, 45.4, 4], [31.2, 346.7, 10], [122.4, 166.8, 6], [178.4, 88.6, 2], [305.2, 435.9, 16]], "BEB_cross_section_Å²": {"8 eV": 0.357, "10 eV": 0.968, "12 eV": 1.65, "15 eV": 3.67, "20 eV": 9.02, "30 eV": 17.0, "50 eV": 23.5, "70 eV": 24.8, "100 eV": 24.1, "200 eV": 19.1, "500 eV": 11.3, "1000 eV": 6.92}, "its_peak": {"eV": 73, "Å²": 24.9}, "BEB_rate_coefficient_for_Maxwellian_electrons_m³_per_s": {"kT = 2 eV": {"value": 1.2e-15, "with_the_methods'_highest_and_lowest_ionisation_energies": [1.2e-15, 1.3e-15]}, "kT = 3 eV": {"value": 6.7e-15, "with_the_methods'_highest_and_lowest_ionisation_energies": [6.7e-15, 6.8e-15]}, "kT = 5 eV": {"value": 3.6e-14, "with_the_methods'_highest_and_lowest_ionisation_energies": [3.6e-14, 3.6e-14]}, "kT = 10 eV": {"value": 1.7e-13, "with_the_methods'_highest_and_lowest_ionisation_energies": [1.7e-13, 1.7e-13]}}, "on_G₀W₀'s_levels": {"G₀W₀_levels_[binding_eV,kinetic_eV,electrons,make-up]": [[6.6, 27.8, 1, "49% Ga 4p, 23% C 2p"], [8.1, 37.1, 1, "60% C 2p"], [8.6, 38.2, 1, "62% C 2p, 20% H 1s"], [11.1, 29.7, 1, "43% C 2p, 35% Ga 4s"], [11.6, 34.9, 6, "73% C 2p, 23% H 1s"], [11.8, 29.4, 1, "46% C 2p, 30% Ga 4s"], [11.8, 34.4, 2, "74% C 2p, 22% H 1s"], [13.1, 29.0, 4, "56% C 2p, 42% H 1s"], [13.5, 27.7, 7, "61% C 2p, 37% H 1s"], [13.7, 27.0, 1, "61% C 2p, 36% H 1s"], [14.8, 26.9, 6, "68% C 2p, 28% H 1s"], [15.2, 25.3, 4, "67% C 2p, 28% H 1s"], [15.9, 23.2, 2, "67% C 2p, 20% H 1s"], [17.8, 38.1, 3, "40% C 2p, 29% C 2s"], [18.0, 36.4, 1, "39% C 2p, 28% C 2s"], [22.1, 37.2, 8, "47% C 2s, 34% H 1s"], [25.0, 326.3, 5, "91% Ga 3d"], [25.2, 67.6, 4, "58% C 2s"], [25.3, 349.8, 5, "98% Ga 3d"], [104.5, 165.7, 6, "100% Ga 3p", "DFT's"], [155.4, 87.9, 2, "99% Ga 3s", "DFT's"], [279.3, 435.5, 16, "99% C 1s", "DFT's"]], "BEB_cross_section_Å²": {"8 eV": 0.27, "10 eV": 0.961, "12 eV": 1.79, "15 eV": 4.64, "20 eV": 11.0, "30 eV": 19.9, "50 eV": 26.7, "70 eV": 27.9, "100 eV": 26.9, "200 eV": 21.2, "500 eV": 12.5, "1000 eV": 7.65}, "its_peak": {"eV": 70, "Å²": 27.9}, "BEB_rate_coefficient_for_Maxwellian_electrons_m³_per_s": {"kT = 2 eV": 1.3e-15, "kT = 3 eV": 7.6e-15, "kT = 5 eV": 4.2e-14, "kT = 10 eV": 2e-13}, "agreement": "Its first level, at 6.62 eV, is 3% above ωB97M-V's vertical ionisation energy. Its peak is 12% above that on Hartree–Fock's levels, and its rate at kT = 3 eV is 15% above theirs."}, "in_ωB97M-V": {"dipole_moment_D": 0.5, "mean_polarisability_Å³": 21.6}, "atoms_in_ωB97X-D3(BJ)_Å": "Ga 0.000 0.000 0.000; C 2.896 -0.345 0.371; C 1.879 -0.235 -0.774; C 2.177 1.009 -1.624; C 1.948 -1.489 -1.652; H 3.919 -0.470 -0.033; H 2.905 0.555 1.007; H 2.696 -1.214 1.021; H 1.456 1.124 -2.452; H 2.156 1.937 -1.029; H 3.183 0.934 -2.079; H 1.226 -1.446 -2.483; H 2.958 -1.603 -2.091; H 1.734 -2.406 -1.076; C -1.840 1.555 1.713; C -0.346 1.241 1.589; C 0.446 2.543 1.405; C 0.136 0.507 2.850; H -2.441 0.639 1.842; H -2.225 2.079 0.822; H -2.031 2.206 2.588; H 0.270 3.226 2.259; H 1.532 2.366 1.347; H 0.146 3.085 0.491; H -0.407 -0.441 3.006; H -0.035 1.130 3.749; H 1.213 0.276 2.813", "run_times": ["ωB97X-D3(BJ) relaxations of a neutral species, with its vibrations, and its single points in four functionals and with spin–orbit coupling, and its ions at that structure, its Hartree–Fock orbitals and its dipole in small fields, in PySCF (27 atoms): 2,560 s on 8 vCPUs (AMD EPYC).", "ωB97X-D3(BJ) single points of a neutral and its cation, with the neutral's Hartree–Fock orbitals and G0W0 levels, in PySCF (27 atoms): 731 s on 8 vCPUs (Intel Xeon)."]}